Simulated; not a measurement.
{"formula": "Ag3SbO4", "space_group": "P4_122", "property": "effective masses", "method": {"name": "r²SCAN without spin–orbit coupling or phonons, as the bare bands' conductivity masses, averaged over each edge's carriers at 300 K", "program": "The DFT code and BoltzTraP2 26.3.1"}, "notes": ["A carrier's mass is the harmonic mean over directions.", "The distance to the next band is the least at one k-point, among the states within 0.1 eV of the edge.", "Spin–orbit coupling on its heavy atoms can change the masses markedly.", "The remaining notes are on the crystal's structure and ground state.", "r²SCAN puts Cu's and Ag's filled d levels too high, so such a compound's gap is typically 0.8 to 1.5 eV too narrow, and can close."], "caution": "Some of these results are doubtful; see the notes after them.", "structure": {"cell": {"a": 7.15, "c": 8.735}, "sites": [["Ag", "4a", 0, 0.1804, 0], ["Ag", "4a", 0, 0.7374, 0], ["Ag", "4b", 0.5, 0.7992, 0], ["Sb", "4b", 0.5, 0.2791, 0], ["O", "8d", 0.0866, 0.3047, 0.7337], ["O", "8d", 0.3042, 0.4842, 0.9799]], "relaxed_in": "r²SCAN", "starting_structure": "a calculated one from the Materials Project"}, "values": {"electron_mass_mₑ": 0.4, "electron_masses_by_direction_mₑ": {"in the ab plane": 0.44, "along c": 0.33}, "electron_density_of_states_mass_mₑ": 0.4, "effective_density_of_conduction_states_at_300_K_per_cm3": 6.3e+18, "conduction_bottom_at": "Γ", "distance_to_the_next_conduction_band_eV": 2.04, "hole_mass_mₑ": 3.1, "hole_masses_by_direction_mₑ": {"in the ab plane": 2.8, "along c": 4.0}, "hole_density_of_states_mass_mₑ": 4.5, "effective_density_of_valence_states_at_300_K_per_cm3": 2.4e+20, "valence_top_at": "A", "distance_to_the_next_valence_band_eV": 0.0}, "ground_state": {"method": "r²SCAN", "program": "dft", "energy_above_hull_meV_per_atom": 6, "magnetic_order": "none"}, "notes_on_the_results": {"notes": ["Two bands meet at the valence top.", "The gap of these bands, 0.25 eV, is well under HSE06's with spin–orbit coupling, 1.04, so their edges may be other states than the real ones, or have other shapes."], "on_the_method": {"known_error": "We have no test on bands as narrow as its holes', whose masses depend strongly on the functional, and whose real carriers often hop as small polarons."}}, "run_times": {"this_property": ["r²SCAN single point with band energies, 6 runs (32 atoms, 54 k-points): from 27 s (bands at 20 k-points) to 2.3 min (bands at 320 k-points) on 16 vCPUs (AMD EPYC), summing to 7.5 min.", "r²SCAN single point with band energies (32 atoms, 54 k-points, bands at 1 k-point): 47 s on 4 vCPUs (AMD EPYC).", "BoltzTraP2, band interpolation and Boltzmann transport (32 atoms, 6 bands, 294 irreducible k-points): 6 s on 4 vCPUs (AMD EPYC).", "Together these used 2.0 vCPU-hours."]}}